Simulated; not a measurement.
{"formula": "K3Sc2MoO6", "space_group": "C2/m", "property": "effective masses", "method": {"name": "r²SCAN+U without spin–orbit coupling or phonons, as the bare bands' conductivity masses, averaged over each edge's carriers at 300 K", "program": "The DFT code and BoltzTraP2 26.3.1"}, "notes": ["A carrier's mass is the harmonic mean over directions.", "The distance to the next band is the least at one k-point, among the states within 0.1 eV of the edge.", "The moments are held in their order, which a real crystal may have lost at 300 K. Another order, even of nearly the same energy, can halve or double a heavy mass.", "Values are capped at 50 mₑ. A heavier mass is only rough, and the interpolation's noise can make it far too light.", "These masses can depend strongly on the U, and with the same U two codes differed by a quarter in one of our tests. Real carriers in such a crystal may hop as small polarons, which are left out.", "The remaining notes are on the crystal's structure and ground state.", "The gap in r²SCAN+U may be too narrow, but a U on Mo or W can also open a gap in a crystal that is really a metal.", "r²SCAN+U can choose the wrong magnetic order, or give one to a crystal that really has none."], "caution": "Some of these results are doubtful; see the notes after them.", "values": {"electron_mass_mₑ": 1.4, "electron_masses_by_direction_mₑ": {"along a": 0.99, "along b": 1.0, "normal to the ab plane": 17}, "electron_density_of_states_mass_mₑ": 3.8, "effective_density_of_conduction_states_at_300_K_per_cm3": 1.9e+20, "distance_to_the_next_conduction_band_of_its_spin_eV": 0.48, "hole_mass_mₑ": 4.3, "hole_masses_by_direction_mₑ": {"along b": 2.8, "along a": 2.9, "normal to the ab plane": "over 50"}, "hole_density_of_states_mass_mₑ": 9.8, "effective_density_of_valence_states_at_300_K_per_cm3": 7.7e+20, "distance_to_the_next_valence_band_of_its_spin_eV": 0.07}, "structure": {"cell": {"a": 5.585, "b": 9.671, "c": 6.351, "beta": 107.03}, "sites": [["K", "2a", 0, 0, 0], ["K", "4g", 0, 0.3353, 0], ["Sc", "4h", 0, 0.1668, 0.5], ["Mo", "2d", 0, 0.5, 0.5], ["O", "4i", 0.2215, 0, 0.6792], ["O", "8j", 0.229, 0.3309, 0.6796]], "relaxed_in": "r²SCAN+U (U = 2.7 eV on Mo)", "starting_structure": "a calculated one from the Alexandria database"}, "ground_state": {"method": "r²SCAN+U", "program": "dft", "energy_above_hull_meV_per_atom": 2, "magnetic_order": "antiferromagnetic"}, "notes_on_the_results": {"notes": ["Holes: 2.84 mₑ along b, 2.85 along a and 9900 normal to the ab plane, with a harmonic mean of 4.27. Their density-of-states mass, with all bands and valleys, is 9.80 mₑ. At the edge's own wavevector, the next band of its spin lies 0.24 eV lower. Among the states within 0.1 eV of the edge, that vertical distance falls to about 0.07 eV.", "The magnetic cell is twice as large as the crystal's primitive cell. That folds the bands, so the next band can be the same one, brought from another wavevector.", "The remaining notes are on the crystal's structure and ground state.", "The lowest calculated mixture of competing phases rests on the fitted energy of Mo, with which that metal's compounds are usually off by 0.1 eV for each of its atoms, and seldom by over 0.3. Alloys and other metal-rich compounds of Mo are left out in r²SCAN+U, and one of them might lower the mixture."], "on_the_method": {"known_error": "We have no test on magnets or on bands as narrow as its holes', whose masses depend strongly on the functional and the U, and whose real carriers often hop as small polarons."}}, "run_times": {"this_property": ["r²SCAN+U single point with band energies, 6 runs (24 atoms, 147 k-points, spin-polarised): from 12 s (bands at 1 k-point) to 1.8 min (bands at 320 k-points) on 16 vCPUs, summing to 5.4 min.", "BoltzTraP2, band interpolation and Boltzmann transport (24 atoms, 12 bands, 563 irreducible k-points): 9 s on 4 vCPUs (AMD EPYC).", "Together these used 87 vCPU-minutes."]}}